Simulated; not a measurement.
{"formula": "Sc5Ge3", "space_group": "P6_3/mcm", "property": "relaxed structure and ground state", "method": {"name": "r²SCAN0", "program": "dft", "in_general": "The crystal is relaxed with density functional theory in a plane-wave PAW code, using r²SCAN0, a hybrid of r²SCAN with a quarter of exact exchange, with spin. DFT starts from a learned potential's guess (PET-MAD or PET-OMat) where that lies near the starting structure, and from the starting structure too where the guess goes far. A few collinear magnetic orders are tried wherever a moment survives, and the relaxation keeps the starting symmetry unless such an order lowers it. All this is at 0 K, for perfectly ordered crystals, without zero-point energy, spin–orbit coupling, a Hubbard U or long-range dispersion forces. Here r²SCAN relaxes each crystal first and searches its magnetic orders. r²SCAN0 then relaxes it again on a coarser k-mesh, and its energy is corrected to the usual mesh by the change that r²SCAN shows between the two. In HSE06, where we tested it, that leaves an error of about 2 meV per atom in an insulator, and up to 20 in a metal. Where both functionals give a crystal no moments and a gap of over 0.15 eV, and r²SCAN shows that the coarser mesh displaces its structure, that is corrected in the same way."}, "notes": ["r²SCAN0 began from r²SCAN's result, and ran on a coarser k-mesh. Its energy is corrected to the usual mesh by the change that r²SCAN shows between the two, which in a metal leaves it uncertain by 5 to 20 meV per atom."], "structure": {"cell": {"a": 7.916, "c": 5.889}, "sites": [["Sc", "4d", "1/3", "2/3", 0], ["Sc", "6g", 0.2407, 0, 0.25], ["Ge", "6g", 0.6072, 0, 0.25]], "relaxed_in": "r²SCAN0", "starting_structure": "a calculated one from the Materials Project", "before_relaxation": {"space_group": "P6_3/mcm", "cell": {"a": 7.943, "c": 5.912}, "sites": [["Sc", "4d", "1/3", "2/3", 0], ["Sc", "6g", 0.2408, 0, 0.25], ["Ge", "6g", 0.6067, 0, 0.25]]}}, "values": {"volume_Å3_per_atom": 19.97, "density_g_per_cm3": 4.6, "formation_energy_eV_per_atom": -0.942, "band_gap_eV": 0.0, "magnetic_order": "none"}, "notes_on_the_results": {"notes": ["Relaxed Sc₅Ge₃: space group P6_3/mcm, 16 atoms in the primitive cell, 19.97 Å³ per atom, 4.60 g/cm³", "Neighbours: Sc1 has 6 Ge at 2.85 Å and 8 Sc (2 at 2.94 and 6 at 3.41 Å). Sc2 has 5 Ge (2 at 2.72, 1 at 2.90 and 2 at 3.18 Å) and 10 Sc (2 at 3.30, 4 at 3.41 and 4 at 3.51 Å). Ge has 9 Sc at 2.72 to 3.18 Å. The shortest Ge–Ge distance is 3.40 Å.", "Formation energy: −0.942 eV per atom, from hcp Sc (space group P6_3/mmc, ferromagnetic in the lowest state that our search found in r²SCAN0, unlike the real metal) and Ge (space group Fd-3m).", "Magnetism: no moments. No lower state with moments came from a search in r²SCAN.", "r²SCAN had relaxed the crystal to 20.12 Å³ per atom.", "Band gap (r²SCAN0): none, so it is a metal."]}, "run_times": {"this_calculation": ["r²SCAN single point, 9 runs (16 atoms): from 15 s (80 k-points) to 61 s (150 k-points, spin-polarised, light settings) on 4 vCPUs, summing to 5.6 min.", "r²SCAN single point, 5 runs: from 6 s (16 atoms, 150 k-points, light settings) to 38 s (32 atoms, 108 k-points, spin-polarised, light settings) on 16 vCPUs, summing to 87 s.", "r²SCAN single point (16 atoms, 150 k-points, spin-polarised, light settings): 3 s on one H100 GPU.", "r²SCAN relaxation (16 atoms, 175 k-points, 5 steps): 30 s on 4 vCPUs (Intel Xeon Platinum 8259CL).", "r²SCAN0 relaxation (16 atoms, 80 k-points, 4 steps): 13 min on 16 vCPUs (Intel Xeon).", "Together these used 4.2 vCPU-hours and 3 s of an H100."]}}